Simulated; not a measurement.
{"formula": "NbSbO5", "space_group": "C2/c", "property": "phonon spectrum", "method": {"name": "harmonic phonons by finite displacements in r²SCAN", "program": "The DFT code for the forces and phonopy 4.13 for the interpolation, with our own scripts for the force constants and sums", "known_error": "In our tests of r²SCAN on insulators without moments, the highest optical frequency at Γ, without any longitudinal shift, was typically 1.3% from the measured one (91 crystals) and the entropy at 298 K 1.2% (62), with nine in ten within about 6 and 4%, but one soft polar mode was 30% too low."}, "notes": ["The force constants are from frozen waves at 6 distinct wavevectors, on a superlattice that is at least 10 Å across.", "The LO–TO splitting is from Born charges and ε∞ found by perturbation theory with r²SCAN.", "The optical frequencies at Γ are without the shift of the longitudinal modes.", "The sums over the modes are given whether or not the crystal survives to each temperature, and leave out anharmonicity and thermal expansion.", "An instability between the calculated wavevectors could be missed, as could a weak one to a uniform strain.", "The Debye temperature is that of a Debye spectrum with the same mean frequency, and can lie far from the usual one, which rests on the sound waves.", "The dispersion's lines are in the reciprocal axes of the conventional cell, and run from Γ up to the wave that doubles the primitive cell. A point with * is interpolated, which is least sure for the lowest branches, and can make a real mode imaginary. At ζ = 0 the longitudinal modes have their shift for that direction.", "Wavevectors q are in the reciprocal axes of the conventional cell.", "The values leave out spin–orbit coupling.", "The remaining notes are on the crystal's structure and ground state.", "The gap in r²SCAN is typically 20 to 30% too narrow, by our tests."], "caution": "The crystal's structure or ground state is in some doubt; see the notes after the results.", "values": {"has_imaginary_modes": false, "highest_frequency_cm-1": 985, "optical_frequencies_at_gamma_cm-1": [95, 117, 148, 154, 154, 167, 182, 195, 213, 236, 255, 276, 277, 296, 296, 301, 312, 328, 347, 353, 360, 362, 392, 394, 399, 433, 444, 489, 501, 635, 636, 676, 677, 705, 725, 808, 897, 897, 912], "highest_longitudinal_frequency_at_gamma_cm-1": 981, "frequencies_at_zone_boundary_cm-1": {"q = (1, 0, 1/2)": [43, 43, 138, 138, 172, 172, 187, 187, 212, 212, 219, 219, 249, 249, 277, 277, 294, 294, 319, 319, 340, 340, 341, 341, 383, 383, 406, 406, 434, 434, 491, 491, 658, 658, 695, 695, 744, 744, 862, 862, 930, 930], "q = (0, 0, 1/2)": [44, 44, 125, 125, 130, 130, 154, 154, 176, 176, 193, 193, 256, 256, 263, 263, 283, 283, 330, 330, 359, 359, 371, 371, 384, 384, 412, 412, 447, 447, 485, 485, 657, 657, 681, 681, 750, 750, 875, 875, 914, 914], "q = (1, 0, 0)": [60, 83, 110, 111, 132, 161, 168, 170, 176, 218, 237, 241, 259, 260, 280, 281, 286, 286, 300, 327, 337, 345, 346, 356, 372, 396, 397, 409, 418, 461, 487, 522, 628, 644, 676, 721, 730, 800, 809, 893, 894, 951], "q = (1/2, 1/2, 1/2)": [63, 84, 105, 138, 145, 156, 159, 180, 186, 200, 222, 226, 239, 243, 262, 272, 298, 299, 307, 310, 325, 332, 341, 356, 357, 386, 397, 425, 431, 443, 500, 533, 614, 677, 697, 702, 746, 758, 824, 890, 901, 939], "q = (1/2, 1/2, 0)": [66, 74, 108, 111, 117, 154, 163, 173, 180, 211, 224, 231, 246, 259, 268, 276, 293, 298, 299, 313, 315, 317, 330, 332, 389, 399, 411, 422, 430, 453, 487, 550, 591, 645, 699, 712, 740, 795, 821, 885, 927, 928]}, "dispersion_cm-1": {"(ζ, 0, 0)": {"ζ = 0": [0, 0, 0, 95, 117, 148, 154, 155, 167, 182, 195, 213, 236, 256, 276, 296, 297, 301, 312, 325, 347, 353, 360, 360, 378, 392, 394, 422, 433, 444, 489, 501, 635, 638, 676, 677, 705, 807, 897, 897, 912, 981], "ζ = 1/2*": [46, 55, 114, 117, 126, 153, 158, 169, 170, 188, 208, 235, 243, 252, 279, 286, 291, 293, 311, 314, 329, 336, 359, 376, 380, 400, 409, 419, 431, 435, 489, 510, 633, 670, 685, 686, 712, 810, 821, 863, 928, 980], "ζ = 1": [60, 83, 110, 111, 132, 161, 168, 170, 176, 218, 237, 241, 259, 260, 280, 281, 286, 286, 300, 327, 337, 345, 346, 356, 372, 396, 397, 409, 418, 461, 487, 522, 628, 644, 676, 721, 730, 800, 809, 893, 894, 951]}, "(0, ζ, 0)": {"ζ = 0": [0, 0, 0, 95, 117, 148, 154, 155, 167, 182, 195, 213, 243, 255, 277, 296, 296, 301, 305, 328, 347, 352, 360, 361, 362, 392, 394, 399, 433, 444, 501, 600, 635, 636, 676, 677, 725, 797, 808, 897, 912, 919], "ζ = 1/2*": [56, 103, 111, 119, 143, 167, 167, 172, 189, 195, 214, 218, 237, 251, 260, 274, 275, 292, 306, 326, 330, 331, 332, 360, 363, 369, 384, 428, 450, 456, 501, 573, 585, 668, 695, 696, 722, 799, 820, 878, 900, 941], "ζ = 1": [60, 83, 110, 111, 132, 161, 168, 170, 176, 218, 237, 241, 259, 260, 280, 281, 286, 286, 300, 327, 337, 345, 346, 356, 372, 396, 397, 409, 418, 461, 487, 522, 628, 644, 676, 721, 730, 800, 809, 893, 894, 951]}, "(0, 0, ζ)": {"ζ = 0": [0, 0, 0, 95, 148, 154, 155, 165, 167, 182, 195, 228, 236, 262, 276, 296, 297, 301, 307, 312, 347, 353, 360, 362, 391, 392, 394, 433, 444, 446, 489, 501, 635, 668, 676, 677, 705, 803, 864, 897, 897, 912], "ζ = 1/4*": [36, 60, 82, 111, 121, 124, 154, 159, 180, 180, 211, 221, 224, 255, 270, 288, 289, 291, 318, 330, 345, 354, 362, 380, 388, 389, 394, 427, 445, 447, 486, 494, 644, 666, 676, 682, 714, 788, 867, 885, 908, 913], "ζ = 1/2": [44, 44, 125, 125, 130, 130, 154, 154, 176, 176, 193, 193, 256, 256, 263, 263, 283, 283, 330, 330, 359, 359, 371, 371, 384, 384, 412, 412, 447, 447, 485, 485, 657, 657, 681, 681, 750, 750, 875, 875, 914, 914]}}, "density_of_states": {"bin_width_cm-1": 50, "percent_of_modes": [1, 4, 8, 9, 9, 10, 12, 9, 8, 3, 2, 1, 2, 5, 4, 2, 3, 2, 4, 1]}, "mean_frequency_cm-1": 397, "mean_frequency_by_element_cm-1": {"Nb": 248, "Sb": 252, "O": 456}, "debye_temperature_of_the_mean_frequency_K": 762, "widest_gap_cm-1": 23, "branch_groups": [{"branches": 30, "range_cm-1": [0, 461], "kinetic_energy_percent": {"O": 62, "Nb": 19, "Sb": 19}}, {"branches": 12, "range_cm-1": [484, 985], "kinetic_energy_percent": {"O": 96}}], "zero_point_energy_meV_per_atom": 73.8, "vibrational_free_energy_meV_per_atom": {"50 K": 74, "100 K": 72, "200 K": 64, "298 K": 49, "600 K": -31, "1000 K": -193}, "vibrational_entropy_J_per_K_mol_atoms": {"50 K": 1.0, "100 K": 4.1, "200 K": 11.4, "298 K": 17.9, "600 K": 32.4, "1000 K": 44.4}, "isochoric_heat_capacity_J_per_K_mol_atoms": {"50 K": 2.3, "100 K": 7.1, "200 K": 14.3, "298 K": 18.2, "600 K": 22.7, "1000 K": 24.1}, "isochoric_specific_heat_at_298_K_J_per_g_K": 0.433, "mean_on_site_force_constant_N_per_m": {"Nb": 471, "Sb": 601, "O": 253}, "rms_displacement_along_one_axis_at_298_K_Å": {"Nb": 0.073, "Sb": 0.053, "O": 0.09}, "rms_displacement_along_one_axis_at_0_K_Å": {"Nb": 0.034, "Sb": 0.027, "O": 0.058}, "rms_displacement_by_axis_at_298_K_Å": {"Nb": {"a": 0.057, "b": 0.078, "c": 0.087}, "Sb": {"a": 0.047, "b": 0.059, "c": 0.053}, "O": {"a": 0.088, "b": 0.084, "c": 0.104}}}, "structure": {"cell": {"a": 8.438, "b": 6.194, "c": 7.24, "beta": 115.18}, "sites": [["Nb", "4e", 0, 0.4706, 0.25], ["Sb", "4a", 0, 0, 0], ["O", "4e", 0, 0.1238, 0.25], ["O", "8f", 0.0139, 0.3111, 0.9551], ["O", "8f", 0.2472, 0.4673, 0.3657]], "relaxed_in": "r²SCAN", "starting_structure": "a calculated one from the Alexandria database"}, "ground_state": {"method": "r²SCAN", "program": "dft", "energy_above_hull_meV_per_atom": 23, "magnetic_order": "none"}, "notes_on_the_results": {"notes": ["The zone's boundary is listed only where a wave doubles the cell. The softest mode there has 63% of its kinetic energy on Nb, 24% on O and 13% on Sb.", "The remaining notes are on the crystal's structure and ground state.", "The crystal lies 23 meV per atom above another structure of this formula, one from our own calculations in space group P-1."]}, "run_times": {"this_property": ["r²SCAN single point, 27 runs (14 atoms, 120 k-points): 17 to 32 s each on 4 vCPUs (AMD EPYC), summing to 11 min.", "r²SCAN single point, 81 runs (28 atoms, 60 k-points): 13 to 25 s each on 16 vCPUs (AMD EPYC), summing to 24 min.", "r²SCAN DFPT permittivity and Born charges with their ground state (14 atoms, 60 k-points, further k-points of its own for the field's response): 42 s on 4 vCPUs (Intel Xeon Platinum 8488C).", "phonopy, phonon spectrum and thermal properties from given force constants (14 atoms): 4 s on 4 vCPUs (AMD EPYC).", "phonopy, phonon density of states from given force constants (14 atoms): 3 s on 4 vCPUs (AMD EPYC).", "phonopy, phonon dispersion from given force constants (14 atoms): 1 s on 4 vCPUs (AMD EPYC).", "Together these used 7.3 vCPU-hours."]}}